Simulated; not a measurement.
{"formula": "BaWO4", "space_group": "I4_1/a", "property": "point defect", "of": {"defect": "F on O's site"}, "method": {"name": "HSE06 supercell at one k-point, with the atoms held where r²SCAN left them after a search in PBEsol, and corrected for its size", "program": "VASP 6.6.1, with our DFT code for the band gap and the permittivities, and pydefect 0.10.1 for the correction", "known_error": "Twenty donors' levels were 0.13 eV from measured ones on average, but the eight deeper than 0.1 eV were 0.3 off and the worst 1.2."}, "notes": ["Only the nearest neighbours are listed, so longer bonds may be left out.", "In such a compound of W, HSE06's gap may be too wide as well as too narrow, and the levels' depths err with it.", "The remaining notes are on the crystal's structure and ground state.", "In a wide-gap oxide of Ti, V, Nb, Ta, Mo or W, the gap in r²SCAN is typically 0 to 15% below the measured edge of absorption, by our tests."], "values": {"host_band_gap_eV": 6.32, "stable_charges": [1, 0, -1], "transition_levels": [{"charges": "+1/0", "above_valence_band_eV": 4.23, "below_conduction_band_eV": 2.09}, {"charges": "0/-1", "above_valence_band_eV": 5.08, "below_conduction_band_eV": 1.24}]}, "structure": {"origin_choice": 2, "cell": {"a": 5.644, "c": 12.683}, "sites": [["Ba", "4a", 0, 0.25, 0.125], ["W", "4b", 0, 0.25, 0.625], ["O", "16f", 0.125, 0.0197, 0.7036]], "relaxed_in": "r²SCAN", "starting_structure": "a calculated one from the Materials Project"}, "ground_state": {"method": "r²SCAN", "program": "our DFT code", "energy_above_hull_meV_per_atom": 0, "magnetic_order": "none"}, "notes_on_the_results": {"notes": ["Charges from +1 to −1 were calculated, in a supercell of 60 atoms whose images lie 10.9 Å apart. There, at one mean-value k-point, away from Γ, VASP relaxed ten defect structures with PBEsol, and then, with r²SCAN, the best at each charge that the defect held. A relaxation stops, often at its first step in the second functional, once it is predicted to gain under 4 meV more in the first or 8 meV in the second, and that gain is counted. One that runs out of steps may have up to 50 meV left. The size correction (after Kumagai and Oba) uses a static permittivity of 7.6 to 9.2 by axis. Of two sites it is on the one that is lowest at a charge of +1, by 0.00 eV in PBEsol. Its other charges were started only there, and on another site its levels may differ.", "VASP then ran HSE06 on three of the defect's structures and on the perfect cell, with the atoms held. Those are the states that were stable in r²SCAN or might become so, and the hybrid hasn't tested any other charge. The valence-band top is the perfect cell's highest level, moved by r²SCAN's step from its k-point to the true top, and the gap of 6.3 eV is HSE06's by our DFT code. These values leave out spin–orbit coupling, which narrows the ground state's gap by 0.05 eV.", "As the Fermi level rises through the gap, the defect's charge goes from +1 to 0, then −1. (+1/0) lies 4.23 eV above the valence-band top and 2.09 eV below the conduction-band bottom. (0/−1) lies 5.08 eV above the valence-band top and 1.24 eV below the conduction-band bottom.", "Counting from the valence-band top, the study from r²SCAN's energies, in the same gap, has (+1/0) at 4.27 eV; (0/−1) at 4.96 eV.", "At a charge of +1, it has 1 W at 1.93 Å and 2 Ba at 2.74 to 2.79 Å, where O had 1 W at 1.78 Å and 2 Ba at 2.75 to 2.79 Å. At a charge of 0, with one unpaired electron and 83% of the atoms' spin on one W, it has 1 W at 2.02 Å and 2 Ba at 2.66 to 2.76 Å, where O had 1 W at 1.78 Å and 2 Ba at 2.75 to 2.79 Å, and lies 0.5 Å off the site. At a charge of −1, it has 1 W at 2.12 Å and 3 Ba at 2.68 to 3.05 Å, where O had 1 W at 1.78 Å and 2 Ba at 2.75 to 2.79 Å, and lies 1.0 Å off the site, and 2 O atoms have moved 0.8 to 1.0 Å off their sites.", "The remaining notes are on the crystal's structure and ground state.", "The crystal's relaxation began in space group C2/c with 12 atoms in the primitive cell, and ended within 0.03 Å of the higher symmetry of space group I4_1/a."]}, "run_times": {"this_property": ["Our DFT code, r²SCAN single point, 2 runs (12 atoms): 8 s (45 k-points) and 17 s (180 k-points) on 4 vCPUs (AMD EPYC).", "Our DFT code, HSE06 single point with band energies (12 atoms, 32 k-points, bands at 6 k-points): 72 s on 16 vCPUs (AMD EPYC).", "Our DFT code, r²SCAN single point with band energies (12 atoms, 112 k-points, bands at 4 k-points): 10 s on 4 vCPUs (AMD EPYC).", "Our DFT code, r²SCAN DFPT Γ-point phonons, permittivity and Born charges with their ground state (12 atoms, 45 k-points, further k-points of its own for the field's response): 12 s on 16 vCPUs (AMD EPYC).", "pydefect, finite-size charge corrections, 11 runs: 2 to 3 s each on 4 vCPUs, summing to 25 s.", "Its runs, timed or not, include those on the perfect crystal, and the semilocal search for the defect's structures."]}}